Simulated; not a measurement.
{"formula": "BaCaVF7", "space_group": "P2_1/c", "property": "orbital make-up of the electronic states", "method": {"name": "r²SCAN+U (U = 1 eV on V), with Löwdin's projections of the states", "program": "our DFT code", "known_error": "In our tests on eleven compounds of Cr to Ni, VASP's U, which acts on other orbitals than our DFT code's, gave the d states 1 to 9 points more of the valence edge, in one made the lowest empty state another band's, and moved the d states' centre up by up to 0.4 eV and the anion's p down by up to 0.6 in the five where those were compared, while another choice of orbitals often changes a share by 10 to 60% of itself."}, "notes": ["Our DFT code projects the states on free atoms' orbitals, made orthogonal by Löwdin's method, and our own script averages over energy, so counts and shares are approximate.", "A shell's centre is the mean energy of the middle 80% of its filled states, over all its element's atoms, and its marks are the means around their 10% and 90% points. Its count includes its share of the bonds, so a formally empty shell has one too.", "What a shell has below the lowest energy that is counted, as in the 2s bands of N, O and F, is left out, so its count can be short.", "Energies are from the valence-band top, and states are counted down to −12 eV, or −17 for Ba 5p. A shell may have gaps between its marks, so its centre is a mean and needn't be a level. Weight in a distant band can pull a mark far out, and the centre too.", "The U lowers the filled states of the shell that it acts on and raises the empty ones, so these figures depend on its size.", "The shares of the highest filled and the lowest empty state are means over any states that are degenerate with them. Those within 0.3 eV can differ, since a flatter band nearby can outweigh that state.", "The rest of the states lies in shells that aren't named, such as most elements' outer s, or in no orbital, as between the atoms. Most metals' empty p shells aren't projected on, so their neighbours' counts and shares take in part of that weight.", "The empty d shells of Ba and Ca are projected on for the shares, and not for the counts.", "The d shells of Ba and Ca are wide enough to take in part of the neighbours' states, so their weight in the filled states can be too high.", "These states are calculated without spin–orbit coupling, which would split Ba 5p.", "The remaining notes are on the crystal's structure and ground state.", "In our tests on five chlorides and bromides, the gap in r²SCAN with a U was up to 1.5 eV too narrow. We have tested no fluoride, whose gap may be several eV too narrow.", "r²SCAN+U can choose the wrong magnetic order, or give one to a crystal that really has none."], "caution": "The crystal's structure or ground state is in some doubt; see the notes after the results.", "values": {"filled_shells": {"Ba 5p": {"electrons_per_atom": 6.0, "centre_eV": -11.33, "lower_mark_eV": -11.4, "upper_mark_eV": -10.4}, "V 3d": {"electrons_per_atom": 2.9, "centre_eV": -2.37, "lower_mark_eV": -5.9, "upper_mark_eV": 0.0}, "F 2p": {"electrons_per_atom": 5.7, "centre_eV": -4.49, "lower_mark_eV": -5.8, "upper_mark_eV": -3.2}}, "shares_within_0.3_eV_of_the_valence_band_top_percent": {"V 3d": 81, "F 2p": 17, "the rest": 1}, "shares_within_0.3_eV_of_the_conduction_band_bottom_percent": {"V 3d": 87, "F 2p": 11, "the rest": 1}, "shares_of_the_highest_filled_state_percent": {"V 3d": 80, "F 2p": 18, "the rest": 1}, "shares_of_the_lowest_empty_state_percent": {"V 3d": 88, "F 2p": 10, "Ba 5d": 1, "the rest": 1}, "other_spins_edge_below_the_valence_band_top_eV": 2.79, "other_spins_edge_above_the_conduction_band_bottom_eV": 1.24, "top_and_bottom_have_opposite_spins": false}, "structure": {"cell": {"a": 5.571, "b": 10.867, "c": 9.439, "beta": 92.04}, "sites": [["Ba", "4e", 0.2296, 0.155, 0.4761], ["Ca", "4e", 0.2175, 0.5731, 0.3643], ["V", "4e", 0.3035, 0.6532, 0.7052], ["F", "4e", 0.0248, 0.7372, 0.7726], ["F", "4e", 0.1046, 0.5206, 0.1458], ["F", "4e", 0.151, -0.0101, 0.1086], ["F", "4e", 0.2218, 0.7355, 0.5278], ["F", "4e", 0.4118, 0.1084, 0.897], ["F", "4e", 0.4031, 0.5568, 0.8632], ["F", "4e", 0.4985, 0.7047, 0.2789]], "relaxed_in": "r²SCAN+U (U = 1 eV on V)", "starting_structure": "a calculated one from the Materials Project"}, "ground_state": {"method": "r²SCAN+U", "program": "our DFT code", "energy_above_hull_meV_per_atom": 30, "magnetic_order": "ferromagnetic", "kind_of_order_is_decided_in_this_method": false}, "notes_on_the_results": {"notes": ["The highest energy at which Ba 5p holds most of the states is −11.18 eV, and the next band begins 4.90 eV above that.", "The remaining notes are on the crystal's structure and ground state.", "The crystal's relaxation moved far from the starting structure.", "The magnetic order is undecided, since the lowest states are too close to rank with confidence.", "The electrons with a U may settle in several states, and this is the lowest that a search found in this cell."]}, "run_times": {"this_property": ["Our DFT code, r²SCAN+U single point with density of states, 2 runs (40 atoms, 45 k-points, 300-point k-mesh for the density of states, spin-polarised): 5.8 to 12 min each on 16 vCPUs (AMD EPYC).", "Of these, the runs added for the analysis of the shells (methods run: r²SCAN+U) used 94 vCPU-minutes.", "Of these, the runs added for the analysis of the band edges (methods run: r²SCAN+U) used 3.1 vCPU-hours.", "A calculation may also rest on runs that weren't added for it."]}}